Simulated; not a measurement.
{"formula": "Ag3SiSe4", "space_group": "I-42m", "property": "optical response and colour of a metal", "method": {"name": "r²SCAN+rVV10", "program": "dft", "known_error": "In our tests on 21 metals, its reflectance near 633 nm missed the measured one by 4 percentage points in the median, but by 19 to 28 in copper, TiN and AuAl₂, and in an earlier test by 38 in VN."}, "notes": ["The spectrum is that of independent particles, without local fields or spin–orbit coupling. The free electrons' damping isn't calculated, but taken as 0.1 eV. The transitions between bands are smeared by 0.1 eV, and their lifetimes, which would smooth peaks and dips, are left out.", "A reflectance is a flat surface's at normal incidence, and the colour is that of its mirror reflection in daylight. They and ε are means over polarisations. The film is free-standing and has that mean ε, and the sunlight is AM1.5G. The sphere is far smaller than the wavelength, and a value for a range is a mean over photon energy.", "r²SCAN+rVV10 puts the filled d bands of Ag too high, so any transitions from them begin too low, in a true metal by some tenths of an eV.", "The lowest plasmon is taken as the first energy at which ε₁ rises through zero with an ε₂ under 2, or under 5 if that zero is sharp. The strongest peak of energy loss can lie far higher."], "structure": {"cell": {"a": 5.848, "c": 11.513}, "sites": [["Ag", "2a", 0, 0, 0], ["Ag", "4d", 0, 0.5, 0.25], ["Si", "2b", 0, 0, 0.5], ["Se", "8i", 0.2249, 0.2249, 0.3855]], "relaxed_in": "r²SCAN+rVV10", "starting_structure": "a calculated one from the Alexandria database"}, "values": {"unscreened_plasma_energy_of_free_electrons_eV": 2.22, "least_unscreened_plasma_energy_over_polarisations_eV": 2.06, "polarisation_of_plasmon_and_onset": "across c", "lowest_plasmon_eV": 1.44, "interband_onset_eV": null, "width_of_clear_window_above_plasmon_eV": 0.18, "reflectance_percent": {"450 nm": 23, "550 nm": 16, "633 nm": 12, "650 nm": 11}, "permittivity_at_633_nm": {"ε1": 4.0, "ε2": 0.88}, "interband_ε2": {"0.5 eV": 13, "0.75 eV": 12, "1 eV": 7.9, "1.25 eV": 2.7, "1.5 eV": 1.2, "2 eV": 0.76, "3 eV": 2.5, "5 eV": 8.8}, "colour_CIELAB": {"L*": 47, "a*": -3, "b*": -12, "C*": 13}, "sunlight_absorbed_by_an_opaque_piece_percent": 73, "daylight_through_a_10_nm_film_percent": 85, "width_of_hyperbolic_range_eV": 0.0, "absorption_of_a_small_sphere_in_water_um2_per_um3": {"400 to 700 nm": 4.7, "700 to 1350 nm": 16}, "mean_interband_ε2_from_800_to_2500_nm": 7.2}, "ground_state": {"method": "r²SCAN+rVV10", "program": "dft", "energy_above_hull_meV_per_atom": 54, "magnetic_order": "none"}, "notes_on_the_results": {"notes": ["The free electrons' plasma energy is 2.22 eV (2.3 across c and 2.1 along c). The plasmon is given for light polarised across c, where the crystal conducts best. With the transitions between bands, the lowest plasmon lies at 1.44 eV, where that polarisation's ε₁ rises through zero and ε₂, with the free electrons' part, is 1.2. By axis, the lowest plasmons are: 1.44 eV across c and 1.25 eV along c.", "Up to 8 eV, the mean ε₂ of the transitions between bands has local peaks of 3.2 at 2.8 eV, 8.5 at 4.9 eV and 7.7 at 6.1 eV. For light polarised across c, the ε₂ of the transitions between bands is already over 1 at 0.3 eV, the lowest energy that is looked at, so no onset is given. But it falls under 1 higher up. Counting only energies below 5 eV, it stays there longest from 1.78 eV, and that stretch ends at 2.34 eV. It stays under 1 from the plasmon up to 1.61 eV, which is a clear window of 0.18 eV.", "Between 0.5 and 5 eV, a small sphere of it in water absorbs with its most prominent peak at 1.30 eV, where its cross-section for each volume is 33 μm² per μm³ and ε is −2.4 + 2.7i for the polarisation that absorbs most. The sphere's plasmon needs ε₁ near −3.5 and a small ε₂.", "From 1.25 eV to 1.43 eV, ε₁ is negative for one polarisation and positive for another. But to count as hyperbolic it has to be larger in size than ε₂ in both, and no such range is 0.05 eV wide. Within that stretch it comes nearest at 1.34 eV, where ε is −1.7 + 2.1i across c and 1.4 + 1.5i along c."]}, "run_times": {"this_property": ["r²SCAN+rVV10 single point with independent-particle optics (8 atoms, 392 k-points, 196-point k-mesh for the optics, 118 bands, k·p interpolation between the k-points): 96 s on 4 vCPUs (AMD EPYC)."]}}